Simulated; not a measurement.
{"material": "amorphous SiO₂/largely crystalline HfO₂ with an oxide layer of 50% B and 50% Y", "family": "dipole layers between amorphous silica and largely crystalline hafnia", "design": {"dopant": "B", "codopant": "Y", "share": 50}, "added_cations_1e14_per_cm2": {"B": 3.63, "Y": 3.63}, "method": "Learned potentials made this structure. NEP89 quenched the two films, and PET-MAD relaxed them, and then, with every mass set to 25 u, melted the middle of the stack at 5000 K, held it at 3200 K for 4.5 ps, cooled it to 1400 K in 9 ps and then to 100 K, and relaxed it. r²SCAN at 500 eV (PAW, Γ point, dipole correction) then relaxed it for up to 12 steps, towards 0.12 eV/Å. Atoms tagged 0 stayed where the potentials put them, and those tagged 2 moved as one body. The undoped stacks' and crystalline oxides' values were calculated beforehand in the DFT code, with the same PAW files. A threshold shift is the vacuum step of a blank, which is the same stack with a layer of HfO₂, less this stack's.", "check_against_measurements": "This method missed its check: for six elements, differences between mean shifts were 0.32 V off, where 0.25 was allowed and predicting no change gives 0.44. That supports a large change's direction, and not its size. The other quantities are unchecked. No measured shift was compared for B. Measured with Y alone, in other stacks: −0.14 V for 0.1 nm of its oxide, and −0.22 V for 0.7 nm (Zheng et al., IEEE Transactions on Electron Devices, 2022).", "limits": "There is no silicon channel, gate metal or fixed charge, and the layer was put at the interface by hand. The potentials have no explicit long-range electrostatics. PET-MAD's energies favour large dipoles more than r²SCAN's do, so it probably exaggerates differences between layers. The slab's free faces can set its gap. The melt's height is fixed by an assumed volume for each oxide, which the added thickness mostly repeats.", "note": "This is one small glass. Its step scatters from glass to glass by 0.6 to 1.2 V, depending on the layer, so only the mean of many is a prediction. A state's shares are as the DFT code divides it among the atoms, and another division would give other shares.", "zero_of_the_shifts": "The blank only adds HfO₂ to HfO₂, which should shift nothing, yet its vacuum step lies 0.26 ± 0.05 V from that of the stack with no layer, for an unknown cause. So the zero of these shifts is unsure by about that much, and those from the blank were mostly more negative than the measured ones. This layer's mean shift is negative from the blank and positive from the stack with no layer, so the calculation doesn't show which way it moves a threshold.", "threshold_shift_of_all_cells_V": {"mean": -0.194, "standard_error": 0.08, "cells": 128, "mean_from_the_stack_with_no_layer": 0.071}, "r2SCAN": {"vacuum_step_hafnia_less_silica_eV": -1.2, "slab_gap_eV": 3.651, "highest_filled_state_shares": {"Si": 0.0, "O": 0.94, "Hf": 0.06, "Y": 0.0, "B": 0.0}, "lowest_empty_state_shares": {"Si": 0.0, "O": 0.39, "Hf": 0.61, "Y": 0.0, "B": 0.0}, "threshold_shift_V": 0.039, "largest_force_left_eV_per_angstrom": 0.074, "dopants": {"B": {"effective_coordination_number": 2.98, "oxygen_bond_angstrom": 1.371, "share_of_its_oxygens_on_Si": 0.08, "share_of_its_oxygens_on_Hf": 0.83}, "Y": {"effective_coordination_number": 4.97, "oxygen_bond_angstrom": 2.246, "share_of_its_oxygens_on_Si": 0.11, "share_of_its_oxygens_on_Hf": 0.84}}, "Si_O_Si_bridges": 45, "oxygens_on_one_Si": 6, "O_O_bonds": 0}, "structure_from_the_learned_potentials": {"cell_angstrom": [10.5, 10.5, 29.0], "elements": "Si Si O O Si O Si O Si Si O O O O O O Si O O Si O O Si O O O O O Si O O O O Si O O Si Si O O Si O Si Si O O Si Si O O O O O O Si O O O O O O O Si O O Si O Si Si O O Si O O O O O O Hf O Hf O O O Hf O O O O O O O Hf O O Hf O O O Hf O Hf Hf Hf Hf O Hf O Hf Hf O Hf O O O O O Hf O O Hf Hf O O Hf Hf O O O O O O O O O Hf Hf O O O Hf O Hf Hf O Y O B O B O O B O O O O Y O O B O Y Y", "tags": "01010000111000011101111001001111111001100001110001010110001110011110111022211112211121111122122211112122122121122121211221212111121112221121111211111111111111111111", "positions_angstrom": [[4.026, 0.804, 6.055], [8.422, 5.208, 12.056], [7.85, 9.579, 5.209], [8.062, 5.46, 10.519], [6.425, 9.243, 5.967], [7.815, 1.216, 8.423], [9.622, 6.257, 5.884], [5.628, 2.714, 8.702], [5.229, 6.528, 10.608], [2.557, 2.5, 10.816], [1.948, 5.55, 11.351], [0.784, 2.546, 5.364], [5.471, 4.987, 5.415], [0.204, 5.222, 5.184], [9.85, 6.064, 7.503], [5.519, 5.038, 9.712], [7.204, 2.594, 9.029], [2.024, 9.728, 9.235], [6.724, 6.075, 7.476], [7.089, 5.601, 9.071], [10.487, 4.545, 9.743], [3.511, 3.632, 10.142], [0.662, 4.576, 11.209], [9.876, 7.841, 5.537], [8.093, 5.905, 5.375], [6.48, 7.117, 9.776], [2.8, 4.302, 5.303], [1.184, 4.244, 7.377], [8.086, 8.046, 13.404], [7.139, 2.457, 10.619], [1.644, 6.305, 8.826], [2.068, 1.752, 9.471], [0.299, 1.078, 15.698], [4.598, 3.88, 8.983], [8.006, 3.731, 12.623], [3.598, 0.368, 7.588], [8.024, 10.09, 8.332], [2.213, 6.743, 10.268], [6.706, 8.872, 13.585], [4.524, 2.376, 5.899], [1.084, 0.961, 5.667], [5.212, 10.276, 5.583], [9.383, 9.387, 5.779], [9.097, 10.092, 11.283], [10.098, 5.158, 12.294], [3.293, 1.671, 11.97], [1.238, 4.073, 5.765], [2.177, 0.593, 8.377], [4.113, 4.438, 7.556], [6.42, 1.71, 13.109], [6.049, 7.687, 5.568], [3.775, 7.087, 10.137], [2.629, 0.649, 5.187], [8.326, 9.717, 9.887], [7.574, 2.213, 12.13], [6.734, 9.429, 7.569], [9.28, 9.691, 7.384], [1.032, 0.646, 7.255], [7.736, 4.056, 8.562], [1.232, 3.114, 11.542], [1.238, 7.884, 10.839], [10.432, 10.447, 5.086], [4.257, 4.004, 5.999], [8.667, 0.991, 11.997], [7.951, 6.422, 13.055], [1.522, 9.459, 10.742], [0.18, 10.296, 11.008], [0.467, 5.274, 8.397], [3.012, 0.36, 12.929], [8.941, 8.798, 12.248], [2.683, 9.72, 11.829], [6.55, 6.152, 5.882], [5.444, 9.807, 23.102], [7.909, 8.388, 21.76], [2.894, 9.93, 23.215], [4.164, 7.48, 15.633], [9.31, 3.518, 17.751], [0.203, 1.183, 21.217], [9.058, 1.001, 19.406], [10.417, 9.958, 23.258], [9.745, 1.384, 22.906], [1.403, 4.767, 16.57], [0.18, 8.03, 21.18], [3.002, 4.928, 14.511], [9.512, 4.721, 22.773], [7.299, 3.327, 15.849], [8.23, 0.928, 17.506], [7.838, 7.924, 17.628], [4.954, 6.81, 18.531], [0.088, 4.871, 20.988], [3.005, 6.588, 23.143], [7.934, 4.536, 21.589], [6.032, 0.744, 17.995], [0.509, 3.047, 23.052], [8.378, 6.414, 23.233], [6.665, 9.992, 21.532], [2.105, 9.79, 19.459], [1.513, 3.214, 19.369], [3.486, 4.558, 17.959], [5.242, 4.551, 18.943], [5.473, 1.332, 21.297], [3.568, 8.332, 19.268], [4.148, 8.27, 22.654], [1.838, 3.043, 21.526], [6.194, 0.19, 14.369], [2.661, 8.297, 21.24], [1.55, 9.994, 21.609], [0.398, 1.308, 18.486], [4.2, 1.084, 22.906], [9.31, 7.906, 19.032], [8.884, 8.072, 14.84], [9.571, 8.063, 22.81], [0.318, 6.473, 23.114], [5.356, 5.025, 20.974], [2.739, 4.835, 21.299], [8.632, 2.696, 20.274], [5.726, 1.774, 23.914], [1.496, 5.106, 18.49], [9.412, 9.653, 19.892], [8.596, 2.993, 23.614], [6.874, 6.362, 21.716], [9.144, 2.393, 16.051], [7.984, 0.904, 22.184], [10.149, 9.058, 17.382], [4.268, 4.971, 22.808], [5.787, 7.795, 17.006], [7.12, 4.873, 18.386], [1.767, 7.378, 15.254], [4.826, 9.612, 18.231], [3.425, 3.048, 22.977], [2.679, 8.277, 17.274], [6.484, 9.637, 16.266], [6.488, 6.354, 15.808], [5.497, 6.8, 23.09], [2.678, 1.179, 21.385], [1.632, 6.498, 21.545], [3.035, 3.595, 16.091], [5.164, 8.425, 20.873], [5.957, 4.326, 23.594], [2.402, 1.965, 17.475], [8.581, 9.542, 16.206], [7.055, 0.162, 19.608], [8.812, 4.531, 19.52], [6.786, 2.841, 22.675], [9.665, 4.184, 15.175], [0.958, 5.513, 14.527], [1.949, 2.536, 14.798], [2.83, 7.688, 16.015], [1.644, 0.417, 13.844], [6.01, 2.906, 15.806], [5.025, 3.823, 15.569], [5.462, 2.583, 18.575], [1.275, 1.367, 14.758], [10.082, 5.986, 18.382], [8.24, 0.645, 14.984], [5.214, 6.213, 12.157], [5.678, 1.572, 15.989], [1.507, 10.174, 17.382], [8.184, 6.548, 20.091], [4.253, 0.037, 13.872], [1.459, 2.161, 18.438], [2.148, 6.687, 19.46], [8.298, 5.378, 16.487], [4.957, 5.842, 14.266]]}, "structure_after_r2SCAN": {"cell_angstrom": [10.5, 10.5, 29.0], "elements": "Si Si O O Si O Si O Si Si O O O O O O Si O O Si O O Si O O O O O Si O O O O Si O O Si Si O O Si O Si Si O O Si Si O O O O O O Si O O O O O O O Si O O Si O Si Si O O Si O O O O O O Hf O Hf O O O Hf O O O O O O O Hf O O Hf O O O Hf O Hf Hf Hf Hf O Hf O Hf Hf O Hf O O O O O Hf O O Hf Hf O O Hf Hf O O O O O O O O O Hf Hf O O O Hf O Hf Hf O Y O B O B O O B O O O O Y O O B O Y Y", "tags": "01010000111000011101111001001111111001100001110001010110001110011110111022211112211121111122122211112122122121122121211221212111121112221121111211111111111111111111", "positions_angstrom": [[4.026, 0.804, 6.055], [8.47, 5.247, 11.992], [7.85, 9.579, 5.209], [8.12, 5.499, 10.455], [6.425, 9.243, 5.967], [7.815, 1.216, 8.423], [9.622, 6.257, 5.884], [5.628, 2.714, 8.702], [5.239, 6.579, 10.531], [2.575, 2.507, 10.796], [1.99, 5.556, 11.301], [0.784, 2.546, 5.364], [5.471, 4.987, 5.415], [0.204, 5.222, 5.184], [9.85, 6.064, 7.503], [5.529, 5.057, 9.698], [7.213, 2.61, 8.985], [2.034, 9.72, 9.217], [6.724, 6.075, 7.476], [7.107, 5.608, 9.048], [10.511, 4.522, 9.732], [3.521, 3.645, 10.132], [0.704, 4.583, 11.183], [9.876, 7.841, 5.537], [8.093, 5.905, 5.375], [6.509, 7.141, 9.726], [2.8, 4.302, 5.303], [1.184, 4.244, 7.377], [8.118, 8.077, 13.348], [7.182, 2.516, 10.572], [1.63, 6.324, 8.8], [2.067, 1.758, 9.462], [0.292, 1.209, 15.551], [4.611, 3.889, 8.98], [8.082, 3.765, 12.553], [3.598, 0.368, 7.588], [8.024, 10.09, 8.332], [2.226, 6.761, 10.226], [6.752, 8.922, 13.505], [4.524, 2.376, 5.899], [1.084, 0.961, 5.667], [5.212, 10.276, 5.583], [9.383, 9.387, 5.779], [9.133, 10.116, 11.254], [10.141, 5.221, 12.236], [3.324, 1.667, 11.93], [1.238, 4.073, 5.765], [2.177, 0.593, 8.377], [4.113, 4.438, 7.556], [6.431, 1.781, 13.016], [6.049, 7.687, 5.568], [3.78, 7.121, 10.058], [2.629, 0.649, 5.187], [8.345, 9.717, 9.879], [7.617, 2.258, 12.066], [6.734, 9.429, 7.569], [9.28, 9.691, 7.384], [1.032, 0.646, 7.255], [7.741, 4.069, 8.517], [1.26, 3.125, 11.54], [1.247, 7.884, 10.827], [10.432, 10.447, 5.086], [4.257, 4.004, 5.999], [8.693, 1.022, 11.943], [7.985, 6.459, 12.982], [1.536, 9.457, 10.722], [0.215, 10.326, 10.984], [0.467, 5.274, 8.397], [3.046, 0.355, 12.879], [9.011, 8.821, 12.218], [2.708, 9.708, 11.796], [6.55, 6.152, 5.882], [5.388, 9.894, 22.923], [7.854, 8.475, 21.581], [2.838, 10.018, 23.037], [4.17, 7.627, 15.498], [9.302, 3.623, 17.603], [0.151, 1.281, 21.038], [9.032, 1.089, 19.263], [10.361, 10.046, 23.08], [9.69, 1.471, 22.727], [1.378, 4.847, 16.404], [0.124, 8.102, 20.997], [2.992, 5.05, 14.39], [9.456, 4.809, 22.594], [7.304, 3.441, 15.706], [8.224, 1.035, 17.356], [7.819, 8.05, 17.518], [4.914, 6.911, 18.378], [0.036, 4.96, 20.818], [2.949, 6.675, 22.964], [7.878, 4.623, 21.41], [6.005, 0.843, 17.833], [0.453, 3.134, 22.873], [8.322, 6.501, 23.054], [6.609, 10.079, 21.354], [2.062, 9.896, 19.292], [1.469, 3.308, 19.2], [3.455, 4.666, 17.79], [5.224, 4.657, 18.758], [5.417, 1.419, 21.118], [3.526, 8.43, 19.104], [4.093, 8.357, 22.475], [1.782, 3.13, 21.348], [6.225, 0.256, 14.266], [2.605, 8.384, 21.061], [1.494, 10.081, 21.43], [0.359, 1.406, 18.31], [4.144, 1.171, 22.728], [9.312, 7.992, 18.9], [8.894, 8.083, 14.792], [9.515, 8.15, 22.632], [0.262, 6.561, 22.936], [5.312, 5.088, 20.787], [2.683, 4.922, 21.12], [8.606, 2.79, 20.126], [5.67, 1.861, 23.735], [1.477, 5.195, 18.312], [9.374, 9.742, 19.753], [8.54, 3.081, 23.436], [6.819, 6.449, 21.537], [9.142, 2.503, 15.914], [7.928, 0.991, 22.006], [10.158, 9.15, 17.253], [4.212, 5.058, 22.629], [5.782, 7.911, 16.884], [7.098, 4.986, 18.22], [1.779, 7.508, 15.089], [4.788, 9.717, 18.076], [3.369, 3.135, 22.798], [2.659, 8.395, 17.12], [6.479, 9.757, 16.154], [6.474, 6.473, 15.691], [5.441, 6.887, 22.911], [2.623, 1.266, 21.206], [1.576, 6.585, 21.366], [3.026, 3.7, 15.929], [5.116, 8.511, 20.7], [5.901, 4.414, 23.415], [2.372, 2.073, 17.313], [8.585, 9.623, 16.105], [7.025, 0.269, 19.44], [8.78, 4.622, 19.357], [6.73, 2.928, 22.496], [9.664, 4.298, 15.037], [0.946, 5.653, 14.402], [1.976, 2.618, 14.62], [2.833, 7.821, 15.862], [1.699, 0.43, 13.816], [6.017, 3.02, 15.662], [5.029, 3.94, 15.447], [5.444, 2.695, 18.395], [1.295, 1.455, 14.635], [10.05, 6.084, 18.206], [8.266, 0.696, 14.85], [5.236, 6.295, 12.08], [5.685, 1.685, 15.834], [1.497, 10.286, 17.209], [8.161, 6.64, 19.938], [4.293, 0.032, 13.805], [1.419, 2.259, 18.27], [2.104, 6.782, 19.277], [8.305, 5.5, 16.327], [4.939, 5.969, 14.167]]}, "run_times": ["melt and quench of 2 cells with the learned potential PET-MAD, 64 runs (164 atoms): 2,114 to 5,485 s each on 4 vCPUs (AMD EPYC, Intel Xeon).", "r²SCAN relaxation, 128 runs (164 atoms): 118 to 1,173 s each on 16 vCPUs (AMD EPYC, Intel Xeon).", "HSE06 single point, 4 runs (164 atoms): 602 to 1,145 s each on 16 vCPUs (Intel Xeon)."]}